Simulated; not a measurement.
{"property": "migration barrier of a dopant or an impurity", "host": "LaAlO3", "host_structure": "rhombohedral", "guest": "Ta", "defect": "interstitial Ta", "charge": 2, "unpaired_electrons": 1, "choice_of_charge": "A rough first look in r²SCAN tried the charges +5, +4, +3 and +2. This one was taken as the lowest of those over part of the gap. It needn't be the stable one at a given Fermi level.", "definition": "The highest point of the lowest path that was found on which the guest can travel without end in at least one direction, counted from the defect's lowest form (a form is a relaxed local minimum), at a fixed charge and spin. As for diffusion in equilibrium, the path needn't pass through that form, though a guest that starts there has to get out of it first. The guest may take a host atom's site while that atom stays beside it (within 3.3 Å for the lowest form, unless the path has a lower one, and about 4.7 Å on the way, or 0.3 Å more in the larger cell). It leaves out the energy to form the defect, and any trapping at others.", "method": "Plane-wave PAW DFT in our DFT code, on the host's r²SCAN lattice, with the supercell fixed and all atoms free. Forms were relaxed from many starts and joined by climbing-image elastic bands, in r²SCAN at 420 eV, in 80 sites with one mean-value k-point. The search then went on from its low forms and hops in 270 sites with the Γ point. In all it took 251 relaxations and 246 bands in r²SCAN. r²SCAN's barrier is from single points on the deciding structures, at 520 eV with one mean-value k-point. HSE06's adds to each of those the change from r²SCAN to HSE06 in the 80-site cell, where both relaxed the forms and the bands. HSE06 had no search of its own. The number of unpaired electrons was held, and a path on which it changes could be lower. A charged cell has a uniform background, and no correction, which would nearly cancel in a barrier. There is no zero-point, thermal, spin–orbit or added dispersion term.", "known_errors": "Against measured barriers of interstitials, r²SCAN missed 13 in covalent semiconductors, mostly silicon, by 0.11 eV on average (at worst 0.75 too low); 5 of H, Li and He in TiO₂, SnO₂ and In₂O₃ by 0.42 eV on average (at worst 1.15 too low); and 10 loosely measured ones, most in nitrides, by 0.43 eV on average (at worst 1.15 too low). HSE06 did about as well. None was of a halogen or in HfO₂, ZrO₂ or Al₂O₃, and a measured barrier can include trapping or be along a harder direction. The search can miss a lower form or path. A second one, with other random starts and twice the effort, moved 3 of 97 barriers by over 0.1 eV. VASP, on the same structures, came within 0.02 eV of 18 r²SCAN barriers of closed-shell defects in hosts with a gap, on average, and 0.11 at worst.", "migration_barrier_eV": {"r2SCAN": 1.37, "HSE06": 1.44}, "r2SCAN_barrier_is_for_travel": "in all three dimensions, to within about 0.05 eV", "directions": {"about": "These are r²SCAN's as relaxed, and those by extent count from form A. Directions and planes are in the conventional cell, and stand for their equivalents, which together may span more dimensions than one path does. All but the lowest had a lighter search, and so are upper bounds.", "r2SCAN_barriers_by_extent_of_travel_eV": {"along [2 1 1]": 1.37, "in all three dimensions": 1.37}, "if_it_never_rests_on_a_host_site": {"r2SCAN_barrier_eV": 1.01, "from_a_form_whose_r2SCAN_energy_is_eV": 0.36, "which_is": "Ta between the sites. Nearest to the guest are 4 O at 1.93 to 2.04 Å."}}, "path": {"about": "Structures and energies here are r²SCAN's as relaxed, before the final single points, and energies count from form A. A letter stands for all of a form's copies by symmetry, and a hop may be taken either way. Up to five of the lowest forms are listed, with those on the path. Other atoms than those named may lie well off their sites.", "forms": {"A": {"r2SCAN_energy_eV": 0.0, "is": "Ta on a site of Al, with a displaced Al atom 2.5 Å from it. Nearest to the guest are 6 O at 2.00 to 2.10 Å."}, "B": {"r2SCAN_energy_eV": -0.02, "is": "Ta on a site of Al, with a displaced Al atom 2.5 Å from it. Nearest to the guest are 6 O at 2.00 to 2.10 Å."}, "C": {"r2SCAN_energy_eV": 0.01, "is": "Ta on a site of Al, with a displaced Al atom 2.5 Å from it. Nearest to the guest are 6 O at 2.00 to 2.10 Å."}, "D": {"r2SCAN_energy_eV": 0.36, "is": "Ta between the sites. Nearest to the guest are 4 O at 1.93 to 2.04 Å."}, "E": {"r2SCAN_energy_eV": 0.4, "is": "Ta between the sites. Nearest to the guest are 4 O at 1.93 to 2.04 Å."}}, "hops": [{"hop": 1, "between": ["D", "D"], "largest_moves": "Ta by 2.7 Å and La by 1.1 Å", "r2SCAN_energies_along_it_eV": [0.36, 0.39, 0.65, 1.11, 1.37, 1.28, 1.1, 0.64, 0.38, 0.36], "is_the_highest": true, "its_moments_or_occupations_change_on_the_way": true}], "a_sequence_of_hops_that_repeats": [1], "at_the_highest_saddle": "Nearest to the guest are 5 O at 1.97 to 2.15 Å and 1 La at 2.29 Å."}, "other_spins_with_energies_over_this_lowest_form": [{"unpaired_electrons": 3, "lowest_form_eV": {"r2SCAN_in_the_smaller_cell": 0.31}, "top_of_its_path_eV": {"r2SCAN_in_the_smaller_cell": 1.76}}], "r2SCAN_as_relaxed_by_sites_in_the_supercell_eV": {"80": 1.29, "270": 1.39, "80, for the larger cell's form and saddle": 1.38}, "structures": {"about": "The cells are the host's r²SCAN ones. The atoms are those within 4.5 Å of the guest, in Å from it, as r²SCAN relaxed them. The saddle needn't lie beside the lowest form.", "space_group": "R-3c (167)", "conventional_cell_ang": [[5.368, 0.0, 0.0], [-2.684, 4.649, 0.0], [0.0, 0.0, 13.11]], "supercell_ang": [[-8.052, -4.649, 13.11], [-8.052, 4.649, -13.11], [0.0, -9.297, -13.11]], "lowest_form": ["Ta 0.00 0.00 0.00", "O -1.25 -0.90 1.29", "O 1.40 0.63 -1.29", "O -1.42 0.17 -1.41", "O 0.56 1.32 1.41", "O 0.06 -1.84 -0.99", "O 1.57 -0.97 0.99", "Al -1.27 2.20 0.00", "La 0.09 -0.24 -3.38", "La 0.16 -0.19 3.38", "La 2.94 1.35 1.12", "La -2.64 -1.87 -1.12", "La 0.14 -3.34 1.09", "La 2.82 -1.79 -1.09", "La -3.02 1.03 1.50", "La 0.62 3.14 -1.50", "Al 0.21 2.90 2.30", "Al -2.62 1.27 -2.30", "Al -2.59 -1.87 2.24", "Al 2.92 1.31 -2.24", "O -1.07 3.63 0.97", "O -2.61 2.75 -0.98", "Al 0.11 -3.31 -2.19", "Al 2.81 -1.76 2.19", "O -1.09 2.15 -3.16", "O -1.32 2.02 3.16", "O 4.05 0.48 -1.02", "O -2.44 -3.27 1.02", "O -3.94 -1.07 1.06", "O 2.89 2.88 -1.06", "O 1.60 3.74 1.23", "O -4.04 0.49 -1.23", "O 2.69 -0.21 3.33", "O 1.38 -2.57 3.14", "O -1.16 -2.44 -3.33", "O 1.54 -2.48 -3.14", "O -2.73 -0.33 3.43", "O 1.65 2.20 -3.43", "O -2.64 -0.11 -3.54", "O 1.42 2.23 3.54", "O 2.90 -0.17 -3.36", "O -1.30 -2.60 3.36"], "highest_saddle": ["Ta 0.00 0.00 0.00", "O 0.92 -1.74 -0.06", "O 1.83 0.91 0.00", "O -1.75 -1.14 -0.20", "O -0.48 -0.52 2.01", "O 0.48 0.03 -2.10", "La -1.27 1.90 -0.11", "Al 2.18 -0.61 -1.31", "Al -0.76 -2.28 1.10", "O 0.46 2.07 2.08", "La 2.09 -0.56 2.22", "O -2.25 0.56 -2.30", "La -0.75 -2.17 -2.37", "Al 1.90 2.64 1.02", "Al -0.73 1.10 3.17", "Al -0.78 1.08 -3.34", "O -2.26 1.79 2.16", "O 0.62 3.56 -0.14", "Al -3.41 -0.43 -1.21", "O -0.61 2.74 -2.35", "O 3.52 -1.16 -0.21", "O -3.60 1.13 -0.04", "O 0.45 -3.04 2.21", "O -0.93 -3.70 -0.01", "O 2.20 -2.03 -2.40", "O 3.17 0.50 -2.32", "La 1.93 2.66 -2.29", "O -2.23 -2.61 2.09", "La -3.46 -0.44 2.12", "O 3.16 1.75 2.15", "La 2.04 -3.75 -0.09", "O 0.71 0.42 4.22", "O -2.30 3.73 -0.12", "O -3.25 -1.98 -2.30", "O -0.88 -0.51 -4.38"]}, "warnings_in_any_run_including_those_set_aside": {"cutoff_below_recommended": "The cutoff of 420 eV is below the recommended 500 eV.", "changed_orbitals": "An atom's p, d or f electrons moved to other orbitals or atoms between two SCF runs.", "changed_spin": "The magnetic moment of an atom or the cell changed by 0.1 Bohr magnetons between two SCF runs.", "lost_moment": "An atom or the cell lost its initial magnetic moment.", "neb_electronic_states": "The barrier may be based on energies from two different electronic states.", "neb_end_point": "The last end point is at least 0.259 eV higher than another geometry on the same side of the energy maximum, so the barrier from this end point is underestimated.", "barrier_in_doubt": "The path is highest at an end point, so it has no barrier, to the accuracy of force_tolerance."}, "run_times": ["a first look at one charge, with several r²SCAN relaxations side by side, in our DFT code (81 atoms): 626 s on 16 vCPUs (AMD EPYC).", "a stretch of the search, which is many r²SCAN relaxations and elastic bands, in our DFT code, 16 runs (81 to 271 atoms): 1,384 to 13,853 s each on 16 vCPUs (AMD EPYC).", "a stretch of the search, which is many r²SCAN relaxations and elastic bands, in our DFT code, 6 runs (81 to 271 atoms): 6,453 to 10,976 s each on 32 vCPUs (AMD EPYC).", "r²SCAN single point, in our DFT code, 6 runs (81 atoms): 15 to 23 s each on 16 vCPUs (AMD EPYC).", "r²SCAN single point, at the higher cutoff and on the finer mesh, in our DFT code, 5 runs (271 atoms): 158 to 217 s each on 16 vCPUs (AMD EPYC).", "relaxations in r²SCAN and then in HSE06, in our DFT code, 3 runs (81 atoms): 166 to 227 s each on 16 vCPUs (AMD EPYC, Intel Xeon).", "elastic bands in r²SCAN and then in HSE06, with their ends' relaxations, in our DFT code, 2 runs (81 atoms): 3,426 to 6,002 s each on 16 vCPUs (AMD EPYC).", "HSE06 single point, in our DFT code (81 atoms): 128 s on 16 vCPUs (AMD EPYC)."]}